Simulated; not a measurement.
{"formula": "Cs5ClF4", "space_group": "C2/m", "property": "Bader charges", "method": {"name": "r²SCAN+rVV10, with Bader's analysis of the density", "program": "our DFT code", "known_error": "In our tests on over 100 crystals, our DFT code's and VASP's mean charges of an element differed by 0.01 e in the median, and by about 0.3 e at most, in perchlorates, where our DFT code's match a calculation with all the electrons."}, "notes": ["A Bader charge is not an oxidation state: in a salt it's usually smaller, and in an alloy it also counts how the atoms share the space.", "Our own script averages the atoms' charges, and gives any maximum of the density on a bond between two like atoms of a non-metal or metalloid to those atoms.", "The remaining notes are on the crystal's structure and ground state.", "The gap of a halide in r²SCAN+rVV10 is typically 25 to 35% too narrow, by our tests."], "values": {"mean_charges_e": {"Cs": 0.88, "Cl": -0.84, "F": -0.89}, "mean_basin_volumes_Å3": {"Cs": 35.9, "Cl": 35.4, "F": 18.4}}, "structure": {"cell": {"a": 14.308, "b": 4.309, "c": 10.768, "beta": 119.44}, "sites": [["Cs", "2a", 0, 0, 0], ["Cs", "4i", 0.2076, 0, 0.8233], ["Cs", "4i", 0.3838, 0, 0.6205], ["Cl", "2c", 0, 0, 0.5], ["F", "4i", 0.2044, 0, 0.2847], ["F", "4i", 0.4089, 0, 0.1028]], "relaxed_in": "r²SCAN+rVV10", "starting_structure": "a calculated one from the Alexandria database"}, "ground_state": {"method": "r²SCAN+rVV10", "program": "our DFT code", "energy_above_hull_meV_per_atom": 34, "magnetic_order": "none"}, "run_times": {"this_property": ["Our DFT code, r²SCAN+rVV10 single point with Bader charges (10 atoms, 144 k-points): 8 s on 16 vCPUs (Intel Xeon)."]}}